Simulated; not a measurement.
{"formula": "ScInO3", "space_group": "P6_3/mmc", "property": "Seebeck coefficient against doping and temperature", "of": {"carriers": "electrons"}, "method": {"name": "Boltzmann equation at a constant relaxation time, on r²SCAN's bands with spin–orbit coupling", "program": "The DFT code and BoltzTraP2 26.3.1", "known_error": "In our only tests with gaps over 1 eV in r²SCAN, on three oxides and TiCoSb, whose gaps reach 2.2 eV, it fell short of all 14 measured coefficients, typically by a third. Our checks add no k-points between the lines that a note describes, so a value can occasionally be off by several times what they show, above all where many bands cross near an edge, as in a supercell."}, "notes": ["Each mass is that of one parabolic band with as many electrons and the same conductivity or Seebeck coefficient.", "The values without an axis are for grains of all orientations side by side.", "While one sign of carrier conducts, the coefficient depends on how the relaxation time changes with energy, and not on its length. The second set of values has scattering in proportion to the density of states, which in doped crystals missed measurements by more, nearly always falling short, and sometimes had the wrong sign.", "The highest power factor is sought among the dopings of 10¹⁷ to 10²¹ per cm³ that give the coefficient the carriers' own sign, and leave the Fermi level within 0.5 eV of the gap.", "Doping only moves the Fermi level in the static crystal's bands, which is crude at 10²¹ per cm³. Phonon drag and polarons are left out, and whether the crystal can be so doped or so heated isn't calculated.", "The remaining notes are on the crystal's structure and ground state.", "The gap in r²SCAN is typically 20 to 30% too narrow, by our tests."], "caution": "Some of these results are doubtful; see the notes after them.", "structure": {"cell": {"a": 3.434, "c": 12.532}, "sites": [["Sc", "2c", "1/3", "2/3", 0.25], ["In", "2a", 0, 0, 0], ["O", "2b", 0, 0, 0.25], ["O", "4f", "1/3", "2/3", 0.0814]], "relaxed_in": "r²SCAN", "starting_structure": "a calculated one from the Alexandria database"}, "values": {"net_doping_per_cm3": [1e+18, 1e+19, 1e+20, 1e+21], "seebeck_coefficient_microvolt_per_K": {"300 K": [-346, -162, -45, null], "600 K": [-437, -244, -88, null], "900 K": [-491, -296, -125, null]}, "seebeck_coefficient_with_scattering_by_density_of_states_microvolt_per_K": {"300 K": [-301, -123, -26, null], "600 K": [-388, -197, -54, null], "900 K": [-439, -245, -81, null]}, "seebeck_coefficient_by_axis_microvolt_per_K": {"a": {"300 K": [-347, -163, -46, null], "600 K": [-438, -245, -89, null], "900 K": [-493, -298, -126, null]}, "c": {"300 K": [-344, -160, -44, null], "600 K": [-434, -242, -85, null], "900 K": [-488, -293, -122, null]}}, "conductivity_over_relaxation_time_1e18_per_ohm_m_s": {"300 K": [0.087, 0.86, 7.8, null], "600 K": [0.083, 0.83, 7.7, null], "900 K": [0.08, 0.8, 7.5, null]}, "conductivity_over_relaxation_time_by_axis_1e18_per_ohm_m_s": {"a": {"300 K": [0.085, 0.84, 7.8, null], "600 K": [0.083, 0.82, 7.7, null], "900 K": [0.08, 0.8, 7.5, null]}, "c": {"300 K": [0.09, 0.88, 7.9, null], "600 K": [0.085, 0.84, 7.6, null], "900 K": [0.081, 0.8, 7.4, null]}}, "fermi_level_above_the_conduction_band_bottom_eV": {"300 K": [-0.04, 0.04, 0.23, null], "600 K": [-0.13, 0.0, 0.22, null], "900 K": [-0.25, -0.06, 0.2, null]}, "conductivity_mass_in_electron_masses": {"300 K": [0.32, 0.33, 0.36, null], "600 K": [0.34, 0.34, 0.37, null], "900 K": [0.35, 0.35, 0.38, null]}, "seebeck_mass_in_electron_masses": {"300 K": [0.32, 0.32, 0.33, null], "600 K": [0.32, 0.32, 0.33, null], "900 K": [0.33, 0.33, 0.34, null]}, "highest_power_factor_over_relaxation_time_1e10_W_per_m_K2_s": {"300 K": 2.3, "600 K": 6.4, "900 K": 12}, "doping_at_that_power_factor_per_cm3": {"300 K": 2e+19, "600 K": 4e+19, "900 K": 9e+19}, "seebeck_coefficient_at_that_power_factor_microvolt_per_K": {"300 K": -128, "600 K": -134, "900 K": -132}, "gap_of_these_bands_eV": 2.96}, "ground_state": {"method": "r²SCAN", "program": "dft", "energy_above_hull_meV_per_atom": 89, "magnetic_order": "none"}, "notes_on_the_results": {"notes": ["The bands have a gap of 2.96 eV, against a gap of 2.96 eV without spin–orbit coupling.", "The sums count the calculated bands' states within 1.2 eV of the band edges, with BoltzTraP2's limit on the Fermi function's argument (fd._FD_XMAX) set to 60. For the second set, our script finds the mean squared velocity at each energy in bins of 0.005 meV, on up to eight randomly shifted k-meshes.", "BoltzTraP2 interpolated the bands from 287 k-points that symmetry leaves distinct, and misses further points near the edges by about 2 meV. The crystal's lattice planes lie up to 12.5 Å apart, so each k-point near a band edge was put on a line of 12 across the zone, at right angles to those planes. As a check, the sums were repeated with lines of half as many, and with a Fourier series that is smoother from one line to the next, each time with other random shifts. That changes the given tables of Seebeck coefficients and conductivities by 3% or less, with a coefficient's size taken as at least 86 μV/K and at most 500.", "A null Seebeck coefficient at one doping is where the Fermi level would lie over 0.5 eV beyond the gap, which wasn't calculated.", "The remaining notes are on the crystal's structure and ground state.", "Another structure of this formula, one from OQMD in space group R-3, lies 52 meV per atom below the crystal."]}, "run_times": {"this_property": ["r²SCAN+SOC single point with band energies, 3 runs (10 atoms, 98 k-points): from 7 s (bands at 32 k-points) to 15 s (bands at 76 k-points) on 16 vCPUs (Intel Xeon), summing to 30 s.", "r²SCAN+SOC single point with band energies (10 atoms, 98 k-points, bands at 194 k-points): 4.0 min on 4 vCPUs (Intel Xeon).", "BoltzTraP2, band interpolation and Boltzmann transport, 3 runs (10 atoms, 12 bands): from 20 s to 27 s (both of those: 287 irreducible k-points) on 4 vCPUs (AMD EPYC), summing to 70 s.", "Together these used 29 vCPU-minutes."]}}